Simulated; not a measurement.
{"title": "The residual resistivity of amorphous Rh80O20", "composition, at.%": {"Rh": 80.0, "O": 20.0}, "series": ["The residual resistivity of amorphous Rh–O"], "method": "The Kubo–Greenwood formula, summed by our own script on the levels and velocities of plane-wave PAW DFT in VASP 6.6.1, in r²SCAN, PBEsol and LDA, all on structures that PBEsol relaxed at 520 eV on 2×2×2 k-points. Each method has one self-consistent run on each cell, on 8 other inequivalent k-points, at 400 eV, with a Gaussian smearing of 0.1 eV and the PBE PAW datasets O and Rh. The runs have no spin, and no moments were tried. A periodic cell conducts perfectly by itself, so each one's conductivity, as a mean over directions, was summed with an added scattering rate η of 0.1 to 0.5 eV (a Lorentzian's half width), and fitted to 1/(ρ + aη) + cη. The result is the cells' mean ρ, and the extrapolation is our own. The atoms are at rest, so it leaves out phonons, as well as grain boundaries, surfaces, spin–orbit coupling and localisation beyond the cell.", "structures found by": "Three glasses of 140 atoms in a cube were quenched on the learned potential PET-MAD-XS, which has no spin, with every mass set to 40 u. Each random packing was held at 3200 K for 4 ps, cooled to 960 K at a fixed volume, in 20 ps, and then further at zero pressure. The learned potential PET-MAD relaxed its atoms, and PBEsol then relaxed those and its volume. That is a far faster quench than any real one, and a deposited film may be less dense, differently ordered, partly crystalline or of several phases.", "our tests": "We haven't tested the size of the glass's cell, or the speed of its quench.", "lab check": "This method missed its lab check on glasses. r²SCAN (or PBEsol, for one with moments) was off by a factor of 1.5 on average, where our limit for passing is 1.35, against the measured resistivities of 14 amorphous alloys of transition metals with Si, Al or N. It was too low for 12 of them, and sevenfold too low for the richest in Si. It also put two of Ti with Si in the wrong order, among three pairs that differ only in composition. All were of two elements, only one had N, and none had Cu, Ru, Rh, Ir, B, C, O or two transition metals.", "results": {"r²SCAN": {"the residual resistivity, in µΩ·cm": 98.5, "the same from each cell alone, µΩ·cm": [97.7, 97.4, 100], "the same from η of 0.2 to 0.6 eV, µΩ·cm": 97.9, "states at the Fermi level, per eV and atom": 1.2}, "PBEsol": {"the residual resistivity, in µΩ·cm": 93.1, "the same from each cell alone, µΩ·cm": [92.7, 92.1, 94.5], "the same from η of 0.2 to 0.6 eV, µΩ·cm": 92.9, "states at the Fermi level, per eV and atom": 1.3}, "LDA": {"the residual resistivity, in µΩ·cm": 92.7, "the same from each cell alone, µΩ·cm": [92.3, 91.8, 94.1], "the same from η of 0.2 to 0.6 eV, µΩ·cm": 92.5, "states at the Fermi level, per eV and atom": 1.3}}, "the methods' range, as % of their mean": 6, "each element's rough share of the states at the Fermi level within the atoms' spheres, in r²SCAN, %": {"Rh": 97, "O": 3}, "the relaxed cells, in PBEsol": {"density, g/cm³": 10.9, "shortest and typical distance from an atom of the first element to the nearest of the second, Å": {"O–O": [2.43, 2.71], "O–Rh": [1.9, 1.98], "Rh–Rh": [2.39, 2.54]}}, "the first cell": {"vectors, Å": [[12.209, 0.0, 0.0], [0.0, 12.209, 0.0], [0.0, 0.0, 12.209]], "atoms, Å": [["O", 9.83, 6.08, 8.83], ["O", 7.45, 8.8, 6.21], ["O", 11.29, 9.57, 11.95], ["O", 4.32, 10.26, 10.52], ["O", 8.6, 11.18, 6.99], ["O", 4.29, 0.0, 4.92], ["O", 4.74, 8.79, 7.61], ["O", 8.44, 8.47, 8.95], ["O", 10.93, 0.63, 4.24], ["O", 11.37, 2.79, 7.21], ["O", 6.56, 10.32, 8.68], ["O", 6.03, 0.28, 7.29], ["O", 9.04, 8.14, 0.6], ["O", 11.17, 6.83, 11.04], ["O", 8.27, 10.38, 11.17], ["O", 5.03, 6.08, 9.75], ["O", 2.62, 1.59, 8.24], ["O", 4.68, 0.95, 9.87], ["O", 9.68, 0.94, 8.7], ["O", 0.68, 0.88, 6.33], ["O", 11.19, 11.05, 7.74], ["O", 7.05, 0.27, 4.91], ["O", 8.35, 0.93, 11.04], ["O", 7.54, 5.56, 10.45], ["O", 1.26, 10.35, 10.67], ["O", 6.76, 6.49, 7.64], ["O", 7.13, 2.39, 8.29], ["O", 3.03, 11.0, 7.2], ["Rh", 4.16, 12.02, 2.89], ["Rh", 5.55, 4.12, 1.66], ["Rh", 11.87, 11.11, 9.62], ["Rh", 6.48, 0.76, 10.6], ["Rh", 5.96, 6.13, 5.83], ["Rh", 6.67, 3.0, 11.92], ["Rh", 3.88, 2.67, 0.13], ["Rh", 1.66, 1.88, 3.99], ["Rh", 1.14, 5.17, 7.66], ["Rh", 1.06, 11.95, 11.82], ["Rh", 9.41, 5.91, 10.85], ["Rh", 8.69, 6.03, 7.15], ["Rh", 2.96, 10.67, 1.04], ["Rh", 7.18, 5.56, 0.17], ["Rh", 11.2, 4.3, 1.49], ["Rh", 0.99, 3.0, 6.23], ["Rh", 8.59, 6.87, 4.61], ["Rh", 1.36, 3.26, 1.87], ["Rh", 0.23, 9.49, 7.6], ["Rh", 3.82, 2.48, 2.76], ["Rh", 10.02, 2.31, 3.09], ["Rh", 11.08, 8.69, 10.12], ["Rh", 10.84, 7.26, 3.33], ["Rh", 8.79, 10.17, 3.61], ["Rh", 1.34, 8.0, 9.42], ["Rh", 6.36, 8.28, 4.46], ["Rh", 9.25, 11.68, 9.98], ["Rh", 2.64, 7.44, 1.56], ["Rh", 5.19, 6.81, 1.23], ["Rh", 8.54, 3.47, 7.46], ["Rh", 5.1, 10.76, 7.45], ["Rh", 2.21, 0.9, 1.53], ["Rh", 0.58, 3.17, 9.24], ["Rh", 11.36, 7.14, 7.96], ["Rh", 11.74, 7.02, 0.78], ["Rh", 2.61, 0.39, 5.87], ["Rh", 7.91, 8.13, 2.32], ["Rh", 12.1, 3.83, 3.91], ["Rh", 9.63, 4.83, 3.43], ["Rh", 7.15, 10.63, 5.6], ["Rh", 3.05, 3.49, 8.02], ["Rh", 5.33, 4.13, 4.31], ["Rh", 8.24, 1.8, 5.4], ["Rh", 1.47, 0.8, 9.53], ["Rh", 1.02, 5.08, 0.14], ["Rh", 3.23, 4.99, 1.45], ["Rh", 10.71, 11.47, 12.2], ["Rh", 10.43, 9.3, 1.56], ["Rh", 5.58, 1.52, 4.39], ["Rh", 4.45, 1.26, 7.73], ["Rh", 9.39, 6.26, 1.28], ["Rh", 3.59, 2.76, 5.61], ["Rh", 9.13, 2.85, 10.95], ["Rh", 6.25, 9.08, 0.68], ["Rh", 7.81, 4.44, 5.23], ["Rh", 2.22, 10.61, 8.95], ["Rh", 10.27, 3.26, 5.59], ["Rh", 6.31, 10.34, 10.68], ["Rh", 0.5, 11.95, 4.6], ["Rh", 0.35, 5.71, 10.0], ["Rh", 6.95, 5.81, 2.98], ["Rh", 2.59, 4.24, 10.47], ["Rh", 5.95, 1.52, 1.64], ["Rh", 4.14, 7.95, 5.88], ["Rh", 2.58, 6.72, 11.28], ["Rh", 11.25, 9.91, 4.06], ["Rh", 7.43, 3.05, 3.14], ["Rh", 0.99, 5.75, 5.26], ["Rh", 7.9, 0.61, 7.88], ["Rh", 11.29, 3.82, 11.22], ["Rh", 2.61, 4.45, 3.88], ["Rh", 11.7, 1.52, 1.12], ["Rh", 1.26, 8.88, 12.05], ["Rh", 4.81, 2.97, 9.92], ["Rh", 2.08, 9.87, 5.88], ["Rh", 5.53, 11.57, 0.62], ["Rh", 4.4, 8.9, 2.64], ["Rh", 4.62, 10.23, 4.85], ["Rh", 8.61, 8.34, 10.89], ["Rh", 6.66, 8.41, 8.25], ["Rh", 6.39, 10.48, 2.88], ["Rh", 3.87, 8.59, 9.4], ["Rh", 4.75, 5.08, 11.48], ["Rh", 2.2, 7.78, 4.17], ["Rh", 7.85, 0.41, 3.07], ["Rh", 1.86, 7.53, 6.98], ["Rh", 11.33, 1.34, 10.65], ["Rh", 1.34, 2.37, 11.64], ["Rh", 0.61, 8.69, 2.4], ["Rh", 10.72, 5.81, 5.63], ["Rh", 9.83, 11.95, 5.59], ["Rh", 2.27, 10.32, 3.49], ["Rh", 7.22, 3.88, 9.58], ["Rh", 11.29, 0.81, 7.57], ["Rh", 6.03, 3.04, 6.57], ["Rh", 3.56, 0.23, 11.36], ["Rh", 3.44, 5.4, 6.2], ["Rh", 8.74, 3.75, 1.15], ["Rh", 8.16, 10.92, 1.03], ["Rh", 10.3, 11.98, 2.55], ["Rh", 5.96, 7.58, 10.78], ["Rh", 9.56, 8.84, 5.76], ["Rh", 3.91, 8.79, 11.92], ["Rh", 0.41, 11.24, 2.02], ["Rh", 4.39, 6.46, 3.73], ["Rh", 9.7, 9.76, 8.23], ["Rh", 8.99, 1.17, 0.75], ["Rh", 10.78, 4.47, 8.19], ["Rh", 3.24, 6.19, 8.79], ["Rh", 12.05, 8.05, 5.52], ["Rh", 0.82, 5.95, 2.69], ["Rh", 5.38, 4.91, 8.1]]}, "run_times": ["melting and quenching, on the learned potential PET-MAD-XS, 3 runs (140 atoms): 1,344 to 1,413 s each on 4 vCPUs (AMD EPYC).", "relaxations with the learned potential PET-MAD, and not DFT, 3 runs (140 atoms): 22 to 32 s each on 4 vCPUs (Intel Xeon).", "PBEsol relaxation, in VASP, 5 runs (140 atoms): 449 to 4,880 s each on 32 vCPUs (AMD EPYC).", "r²SCAN single point with optical matrix elements, in VASP, 3 runs (140 atoms): 1,254 to 1,747 s each on 32 vCPUs (AMD EPYC, Intel Xeon).", "PBEsol single point with optical matrix elements, in VASP, 3 runs (140 atoms): 1,498 to 1,772 s each on 32 vCPUs (AMD EPYC).", "LDA single point with optical matrix elements, in VASP, 3 runs (140 atoms): 910 to 1,569 s each on 32 vCPUs (AMD EPYC, Intel Xeon)."]}